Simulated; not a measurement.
{"formula": "Ag3S2Br2", "space_group": "C2/m", "property": "relaxed structure and formation energy", "method": {"name": "r²SCAN", "program": "dft", "known_error": "On compounds other than oxides and halides in our tests, it missed measured formation enthalpies by 0.06 eV per atom and volumes by 1.6% on average. Its competing phases and elements may have used any of our builds. Put on one zero, their energies agreed within 0.13 meV per atom in nine of ten, but about one magnetic run in fifty ended in another state."}, "notes": ["A learned potential took the relaxation's first steps, and DFT finished it. No distortion of lower symmetry was looked for, except any that an order of spins or orbitals brings, so the crystal may be unstable against one.", "The hull is built from a list of measured and predicted phases of these elements, in the same method. Most of those were relaxed by a learned potential and then loosely by DFT, which in a few left the potential's cell as it was.", "In our tests the cohesive energies of 22 transition metals missed by 0.4 eV per atom on average, and a compound carries its elements' errors in proportion.", "The states at the Fermi level are averaged over about 0.1 eV.", "A label such as Ag1 counts that element's sites, in the structure's order.", "The formation energy is relative to fcc Ag, orthorhombic S₈ and solid Br₂.", "Our list of phases has no other structure of this formula, so none was compared."], "structure": {"cell": {"a": 14.048, "b": 3.923, "c": 6.109, "beta": 108.4}, "sites": [["Ag", "2a", 0, 0, 0], ["Ag", "4i", 0.3232, 0, 0.3196], ["S", "4i", 0.0573, 0, 0.6507], ["Br", "4i", 0.3293, 0, 0.8031]], "relaxed_in": "r²SCAN", "before_relaxation": {"source": "a guess, made by putting other elements into another crystal's structure, and relaxing or resizing it with learned potentials", "space_group": "C2/m", "cell": {"a": 14.152, "b": 3.948, "c": 6.046, "beta": 107.45}, "sites": [["Ag", "2a", 0, 0, 0], ["Ag", "4i", 0.3228, 0, 0.3131], ["S", "4i", 0.0578, 0, 0.6504], ["Br", "4i", 0.3272, 0, 0.8009]]}}, "values": {"formation_energy_eV_per_atom": -0.294, "energy_above_hull_meV_per_atom": 1, "cohesive_energy_eV_per_atom": 2.75, "band_gap_eV": 0.0, "states_at_fermi_level_per_eV_per_atom": 0.31, "unenhanced_sommerfeld_coefficient_mJ_per_K2_per_mol_of_atoms": 0.74, "density_g_per_cm3": 5.69, "volume_Å3_per_atom": 22.82, "magnetic_order": "none", "dimensions_of_bonding": 3, "is_polar": false, "nearest_neighbours_Å": {"S–S": 2.03, "Ag–S": 2.51, "Ag–Br": 2.83}, "neighbours": {"Ag1": "2 S at 2.51 Å (180° apart) and 4 Br at 3.04 Å [AgS₂Br₄ octahedron, angles 80 to 100°]", "Ag2": "2 S at 2.55 Å (101° apart) and 4 Br (2 at 2.83, 1 at 2.93 and 1 at 3.18 Å) [AgS₂Br₄ octahedron, uneven bonds, angles 81 to 101°]", "S": "1 S at 2.03 Å and 3 Ag (1 at 2.51 and 2 at 2.55 Å)", "Br": "6 Ag at 2.83 to 3.18 Å"}, "shortest_distances_of_other_pairs_Å": {"Ag–Ag": 3.92}, "lowest_mixture_of_other_formulas": [{"formula": "AgBr", "space_group": "Fm-3m", "share_of_atoms": 0.571, "formation_energy_eV_per_atom": -0.456, "structure_is_from": "the Materials Project"}, {"formula": "AgS2", "space_group": "Pa-3", "share_of_atoms": 0.429, "formation_energy_eV_per_atom": -0.08, "structure_is_by_analogy": true}], "energy_above_that_mixture_meV_per_atom": 1}, "notes_on_the_results": {"notes": ["Through its 2 S and 4 Br, Ag1 shares edges with 8 Ag, and corners with 8 Ag (Ag–Br–Ag 100 to 172°). Through its 2 S and 4 Br, Ag2 shares edges with 9 Ag, and corners with 6 Ag (Ag–Br–Ag 100 to 177°).", "The relaxed crystal is itself among the listed phases, one built by analogy with a form of Ag₃Te₂Br₂.", "No lower state came from starting with parallel spins."]}, "run_times": {"relaxation_and_ground_state": ["The learned potential PET-MAD, first guess at the structure, which DFT may not use (7 atoms): 9 s on 4 vCPUs (Intel Xeon).", "r²SCAN single point, 4 runs (7 atoms): from 7 s (200 k-points, light settings) to 19 s (72 k-points, spin-polarised) on 4 vCPUs, summing to 54 s.", "r²SCAN single point (7 atoms, 600 k-points): 11 s on 16 vCPUs (Intel Xeon).", "r²SCAN relaxation (7 atoms, 240 k-points, 6 steps): 11 s on 16 vCPUs (Intel Xeon).", "r²SCAN single point with band energies (7 atoms, 336 k-points, bands at 404 k-points): 10 s on 16 vCPUs (Intel Xeon).", "Together these used 13 vCPU-minutes."]}}